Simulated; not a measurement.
{"formula": "SrAl2SiO3N2", "space_group": "P2_12_12_1", "property": "Seebeck coefficient against doping and temperature", "of": {"carriers": "electrons"}, "method": {"name": "Boltzmann equation at a constant relaxation time, on HSE06's bands with spin–orbit coupling, as our own script fitted them to its levels and r²SCAN's", "program": "The DFT code and BoltzTraP2 26.3.1", "known_error": "In our only tests with gaps over 1 eV in r²SCAN, on three oxides and TiCoSb, whose gaps reach 2.2 eV, it fell short of all 14 measured coefficients, typically by a third. Our checks add no k-points between the lines that a note describes, so a value can occasionally be off by several times what they show, above all where many bands cross near an edge, as in a supercell."}, "notes": ["Each mass is that of one parabolic band with as many electrons and the same conductivity or Seebeck coefficient.", "The values without an axis are for grains of all orientations side by side.", "While one sign of carrier conducts, the coefficient depends on how the relaxation time changes with energy, and not on its length. The second set of values has scattering in proportion to the density of states, which in doped crystals missed measurements by more, nearly always falling short, and sometimes had the wrong sign.", "The highest power factor is sought among the dopings of 10¹⁷ to 10²¹ per cm³ that give the coefficient the carriers' own sign, and leave the Fermi level within 0.5 eV of the gap.", "Doping only moves the Fermi level in the static crystal's bands, which is crude at 10²¹ per cm³. Phonon drag and polarons are left out, and whether the crystal can be so doped or so heated isn't calculated.", "The remaining notes are on the crystal's structure and ground state.", "The gap in r²SCAN is typically 20 to 30% too narrow, by our tests."], "structure": {"cell": {"a": 4.934, "b": 8.066, "c": 11.311}, "sites": [["Sr", "4a", 0.0155, 0.0429, 0.164], ["Al", "4a", 0.0032, 0.1632, 0.8382], ["Al", "4a", 0.0143, 0.4715, 0.0427], ["Si", "4a", 0.0031, 0.2979, 0.5747], ["O", "4a", 0.0452, 0.3466, 0.9169], ["O", "4a", 0.1276, 0.2084, 0.6955], ["O", "4a", 0.1517, 0.3689, 0.1679], ["N", "4a", 0.169, 0.9804, 0.9044], ["N", "4a", 0.21, 0.6565, 0.9922]], "relaxed_in": "r²SCAN", "starting_structure": "a calculated one from the Materials Project"}, "values": {"net_doping_per_cm3": [1e+18, 1e+19, 1e+20, 1e+21], "seebeck_coefficient_microvolt_per_K": {"300 K": [-373, -185, -55, null], "600 K": [-463, -268, -103, null], "900 K": [-516, -320, -142, null]}, "seebeck_coefficient_with_scattering_by_density_of_states_microvolt_per_K": {"300 K": [-328, -146, -34, null], "600 K": [-416, -223, -69, null], "900 K": [-467, -272, -100, null]}, "seebeck_coefficient_by_axis_microvolt_per_K": {"a": {"300 K": [-372, -185, -54, null], "600 K": [-462, -268, -102, null], "900 K": [-516, -320, -141, null]}, "b": {"300 K": [-373, -185, -55, null], "600 K": [-463, -268, -102, null], "900 K": [-516, -320, -141, null]}, "c": {"300 K": [null, null, -55, null], "600 K": [null, -269, -103, null], "900 K": [-517, -321, -142, null]}}, "conductivity_over_relaxation_time_1e18_per_ohm_m_s": {"300 K": [0.071, 0.7, 6.7, null], "600 K": [0.069, 0.69, 6.6, null], "900 K": [0.067, 0.67, 6.5, null]}, "conductivity_over_relaxation_time_by_axis_1e18_per_ohm_m_s": {"a": {"300 K": [0.068, 0.67, 6.4, null], "600 K": [0.066, 0.65, 6.3, null], "900 K": [0.064, 0.64, 6.1, null]}, "b": {"300 K": [0.069, 0.69, 6.6, null], "600 K": [0.067, 0.67, 6.4, null], "900 K": [0.066, 0.65, 6.3, null]}, "c": {"300 K": [null, null, 7.2, null], "600 K": [null, 0.74, 7.1, null], "900 K": [0.072, 0.72, 7.0, null]}}, "fermi_level_above_the_conduction_band_bottom_eV": {"300 K": [-0.04, 0.03, 0.19, null], "600 K": [-0.15, -0.02, 0.18, null], "900 K": [-0.27, -0.08, 0.16, null]}, "conductivity_mass_in_electron_masses": {"300 K": [0.4, 0.4, 0.42, null], "600 K": [0.41, 0.41, 0.43, null], "900 K": [0.42, 0.42, 0.44, null]}, "seebeck_mass_in_electron_masses": {"300 K": [0.39, 0.39, 0.4, null], "600 K": [0.39, 0.39, 0.4, null], "900 K": [0.4, 0.4, 0.4, null]}, "highest_power_factor_over_relaxation_time_1e10_W_per_m_K2_s": {"300 K": null, "600 K": 7.2, "900 K": 13}, "doping_at_that_power_factor_per_cm3": {"300 K": null, "600 K": 6e+19, "900 K": 1e+20}, "seebeck_coefficient_at_that_power_factor_microvolt_per_K": {"300 K": null, "600 K": -135, "900 K": -134}, "gap_of_these_bands_eV": 5.29}, "ground_state": {"method": "r²SCAN", "program": "dft", "energy_above_hull_meV_per_atom": 3, "magnetic_order": "none"}, "notes_on_the_results": {"notes": ["The bands are r²SCAN's, corrected by a fit to HSE06's own levels at 36 k-points. Near the edges the fit misses a point that is left out of it by about 1 meV, on average.", "The bands have a gap of 5.29 eV, against a gap of 4.46 eV in r²SCAN with spin–orbit coupling.", "Within 0.3 eV of their bottom, the conduction bands have minima at Γ (one valley).", "The sums count the calculated bands' states within 1.2 eV of the band edges, with BoltzTraP2's limit on the Fermi function's argument (fd._FD_XMAX) set to 60. For the second set, our script finds the mean squared velocity at each energy in bins of 0.005 meV, on up to eight randomly shifted k-meshes.", "BoltzTraP2 interpolated the bands from 212 k-points that symmetry leaves distinct, and misses further points near the edges by about 1 meV. The crystal's lattice planes lie up to 11.3 Å apart, so each k-point near a band edge was put on a line of 12 across the zone, at right angles to those planes. As a check, the sums were repeated with lines of half as many, and with a Fourier series that is smoother from one line to the next, each time with other random shifts. That changes the given tables of Seebeck coefficients and conductivities by 5% or less, with a coefficient's size taken as at least 86 μV/K and at most 500. Any that it changes by over 5%, or doesn't give, is null, as is an axis's coefficient wherever its conductivity is. So is any mass or power factor that rests on one, or itself changes by over 10%, or whose best doping isn't settled.", "A Seebeck coefficient is also null where the Fermi level would lie over 0.5 eV beyond the gap, which wasn't calculated."]}, "run_times": {"this_property": ["r²SCAN+SOC single point with band energies, 4 runs (36 atoms, 24 k-points): from 30 s (bands at 6 k-points) to 78 s (bands at 47 k-points) on 16 vCPUs (AMD EPYC), summing to 3.6 min.", "Gaussian-process model of a hybrid's correction to the bands, 3 runs: 1 to 2 s each on 4 vCPUs (Intel Xeon), summing to 4 s.", "HSE06+SOC single point with band energies, 3 runs (36 atoms, 8 k-points, light settings): from 2.5 min (bands at 9 k-points) to 3.1 min (bands at 12 k-points) on 32 vCPUs (AMD EPYC), summing to 8.1 min.", "r²SCAN+SOC single point with band energies, 2 runs (36 atoms, 24 k-points, bands at 69 k-points): 2.4 to 5.1 min each on 16 vCPUs (Intel Xeon).", "BoltzTraP2, band interpolation and Boltzmann transport, 3 runs (36 atoms, 24 bands): from 18 s (151 irreducible k-points) to 23 s (212 irreducible k-points) on 4 vCPUs (Intel Xeon), summing to 64 s.", "BoltzTraP2, band interpolation and search for valleys (36 atoms, 24 bands, 80 irreducible k-points): 3 s on 4 vCPUs (Intel Xeon).", "Together these used 7.3 vCPU-hours."]}}